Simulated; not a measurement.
{"formula": "Nb2(PO4)3", "space_group": "C2/c", "property": "magnetic ground state among collinear orders", "method": {"name": "r²SCAN", "program": "dft", "known_error": "On oxides and halides that come out as metals without a U in our tests, it told rightly whether a magnet has a net moment or is an antiferromagnet in 25 of 44, and gave moments to 32 of 38 that have no magnetic order. Its competing phases and elements may have used one too. Put on one zero, their energies agreed within 0.13 meV per atom in nine of ten, but about one magnetic run in fifty ended in another state."}, "notes": ["The moments are spins alone, and a site's is that within a sphere whose radius is about 0.4 of its atom's shortest bond.", "The polarisation is averaged over about 0.1 eV.", "Without a U, r²SCAN can turn an insulating oxide or halide with moments into a metal.", "r²SCAN can give a metal moments that are too large, or that the real one lacks, and can choose the wrong order."], "caution": "Some of these results are doubtful; see the notes after them.", "values": {"magnetic_order": "ferromagnetic", "kind_of_order_is_decided_in_this_method": false, "net_moment_μB_per_formula_unit": 1.0, "magnetisation_T": 0.047, "site_moments_μB": {"Nb": 0.25}, "spin_polarisation_at_fermi_level_percent": 100, "whole_band_gap_of_the_insulating_spin_eV": 4.07, "list_of_orders_from_another_structure_or_filling": [{"order": "parallel spins", "energy_meV_per_magnetic_atom": 0}, {"order": "spins opposed in all of the Nb–Nb pairs at 4.83 Å, all at 5.15 Å and none at 5.20 Å", "energy_meV_per_magnetic_atom": 14.8}, {"order": "spins opposed in all of the Nb–Nb pairs at 4.83 Å, none at 5.15 Å and none at 5.20 Å", "energy_meV_per_magnetic_atom": 15.1}, {"order": "spins opposed in none of the Nb–Nb pairs at 4.83 Å, none at 5.15 Å and all at 5.20 Å", "energy_meV_per_magnetic_atom": 19.7}]}, "structure": {"cell": {"a": 15.166, "b": 8.751, "c": 8.925, "beta": 123.86}, "sites": [["Nb", "8f", 0.1073, 0.2491, 0.0757], ["P", "4e", 0, 0.4673, 0.25], ["P", "8f", 0.1404, 0.1114, 0.7449], ["O", "8f", 0.0465, 0.1822, 0.5738], ["O", "8f", 0.0653, 0.4318, 0.9176], ["O", "8f", 0.0768, 0.3682, 0.2331], ["O", "8f", 0.133, 0.138, 0.9064], ["O", "8f", 0.1421, 0.0625, 0.2191], ["O", "8f", 0.2429, 0.1789, 0.7789]], "relaxed_in": "r²SCAN", "starting_structure": "a measured one from the Crystallography Open Database"}, "ground_state": {"method": "r²SCAN", "program": "dft", "energy_above_hull_meV_per_atom": 0}, "notes_on_the_results": {"notes": ["By their coarse meshes of k-points, the list's energies can be several meV off.", "The runs in the list of orders had another structure, spin state or filling of the orbitals than the ground state, so their energies don't measure the coupling of its spins.", "The crystal's relaxation began in space group R-3c with 34 atoms in the primitive cell, and didn't keep that symmetry.", "The magnetic order is undecided, since the lowest states are too close to rank with confidence. One of them has opposed spins and no net moment, and the values are for another.", "This is the lowest state found from 21 collinear starts. The list's distances and energies, per Nb, are from rougher runs with fewer k-points, on one structure close to the final one. With the two compared states relaxed and with the full k-points, the best other state (spins opposed in none of the pairs at 4.83 Å, half at 5.15 Å and all at 5.20 Å) lies 3.1 meV per Nb higher. The list leaves out further states, from +20 up.", "The starting structure's symmetry leaves electrons in a partly filled degenerate level, so strains that split it were tried too, and led to this state.", "Parallel spins gain 27 meV per Nb on leaving the crystal's symmetry, under which the electrons share a degenerate level's orbitals equally. That comes from filling some of those orbitals rather than others, together with the distortion, and mostly from the filling if the atoms hardly move.", "The ground state's Fermi level lies about 0.2 eV above a gap of about 3.4 eV, with 2 electrons between them for every 34 atoms. It is a half-metal, with its gap in the minority spin."]}}